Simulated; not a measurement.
{"formula": "Li3GdSb2", "space_group": "P-3m1", "property": "refractive index and optical absorption", "method": {"name": "r²SCAN by independent particles, moved to HSE06's gap, without excitons, local fields, phonons or spin–orbit coupling", "program": "dft", "known_error": "In our test on PbTe, whose gap spin–orbit coupling nearly closes, this method falsely made it a solar cell of 28% efficiency."}, "notes": ["In a magnet one shift for all transitions is crude, and those within an ion's own shell, which colour many such crystals, are missing. If p, d or f levels of Sb form a band edge, spin–orbit coupling mixes them, which can brighten a weak or forbidden transition, though not one that parity forbids, and can shrink the spread between polarisations. r²SCAN misplaces the f levels of Gd, so the transitions from or to them are unreliable.", "Spin–orbit coupling, which is left out, may change the gap and this spectrum.", "The remaining notes are on the crystal's structure and ground state.", "With spin–orbit coupling a gap in r²SCAN is usually too narrow, so it needn't be nearer the real one than the gap without.", "r²SCAN can choose the wrong magnetic order, or give one to a crystal that really has none."], "caution": "Some of these results are doubtful; see the notes after them.", "values": {"refractive_index_at_long_wavelengths": 3.7, "electronic_permittivity": 13.7, "refractive_index_at_589_nm": 3.76, "refractive_index_at_589_nm_by_polarisation": {"across c": 3.92, "along c": 3.44}, "birefringence_at_long_wavelengths": 0.055, "birefringence_at_589_nm": 0.392, "abbe_number": null, "onset_of_direct_absorption_at_1_per_μm_eV": 0.96, "onset_above_band_gap_eV": 0.77, "onset_of_direct_absorption_at_10_per_μm_eV": 1.3, "direct_absorption_at_589_nm_per_μm": 41, "efficiency_of_an_ideal_solar_cell_0.5_μm_thick_by_direct_absorption_percent": 0.7}, "structure": {"cell": {"a": 4.551, "c": 7.237}, "sites": [["Li", "1a", 0, 0, 0], ["Li", "2d", "1/3", "2/3", 0.1466], ["Gd", "1b", 0, 0, 0.5], ["Sb", "2d", "1/3", "2/3", 0.7503]], "relaxed_in": "r²SCAN", "starting_structure": "a calculated one, made by putting other elements into a structure from the Materials Project or the Crystallography Open Database and relaxing it with the learned potential PET-OMat"}, "ground_state": {"method": "r²SCAN", "program": "dft", "energy_above_hull_meV_per_atom": 0, "magnetic_order": "antiferromagnetic"}, "notes_on_the_results": {"notes": ["Spin–orbit coupling takes much of r²SCAN's gap, so this spectrum, which lacks it, may be far from the real one.", "Every transition is moved up by 0.04 eV, which makes the least direct gap 0.57 eV, as in HSE06. The band gap in HSE06 is 0.19 eV, and without phonons nothing is absorbed between the two.", "The transition across r²SCAN's least direct gap is weak: its Kane energy 2|p|²/m is 0.05 eV, as a mean over polarisations (0.00 across c and 0.13 along c). The first transition at that point whose mean Kane energy is 1 eV or more lies 0.83 eV higher.", "Direct absorption that is under 1 per μm, but can still matter in a thick piece, begins at the least direct gap of 0.57 eV.", "Some polarisation reaches 1 per μm at 0.88 eV, and at 1.21 eV all of them do, a spread of 0.33 eV. By axis, it is first reached at 0.92 eV across c and 1.14 eV along c.", "Up to 8 eV, the mean ε₂, smoothed by 0.1 eV, has peaks of 14 at 2.1 eV, 12 at 2.9 eV and 11 at 4.9 eV.", "Light of 589 nm lies above the direct gap, so the index there is the real part of a complex one, which we haven't tested and which can change fast with the wavelength. The mean index doesn't rise from 656 nm to 486, where it is 4.12 and 3.21, so it has no Abbe number.", "Sunlight (AM1.5G) offers 69.0 mA/cm² above the band gap of 0.19 eV, of which a film 500 nm thick on a mirror, with no reflection at its front, absorbs 49.2 by direct transitions. With only the radiative loss of a perfect absorber with that gap, a film's efficiency would be 0.7%. With so indirect a gap a real film also absorbs with a phonon's help, as silicon does, and could be far more efficient.", "The order of its spins splits polarisations that the given structure makes alike, so the spread of the onsets is unsure, and the birefringence may owe something to that order.", "The onsets share the error of HSE06's gap. In our tests on 27 semiconductors to which it gave under 1 eV, HSE06 missed the measured gap by 0.2 eV on average.", "The remaining notes are on the crystal's structure and ground state.", "In r²SCAN, a gap as narrow as this crystal's is often half the real one, or less."]}, "run_times": {"this_property": ["HSE06 single point with band energies, 3 runs (12 atoms, 45 k-points, spin-polarised): from 29 s (bands at 9 k-points) to 43 s (bands at 5 k-points) on 16 vCPUs, summing to 1.9 min.", "PBEsol+U single point, 2 runs (12 atoms, 8 k-points, spin-polarised): 5 to 7 s each on 4 vCPUs (Intel Xeon 6975P-C).", "PBEsol+U search for the lowest filling of the orbitals (12 atoms, 8 k-points, spin-polarised, light settings): 6 s on 4 vCPUs (Intel Xeon 6975P-C).", "r²SCAN single point with independent-particle optics (12 atoms, 486 k-points, 131 bands, k·p interpolation between the k-points, spin-polarised): 81 s on 16 vCPUs (AMD EPYC).", "r²SCAN single point with independent-particle optics (12 atoms, 486 k-points, 1 k-point for the optics, 42 empty bands, spin-polarised): 38 s on 16 vCPUs (AMD EPYC).", "Together these used 63 vCPU-minutes."]}}